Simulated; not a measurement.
{"formula": "Cu2MgMn4(PO4)6", "space_group": "P1", "property": "relaxed structure and formation energy", "method": {"name": "r²SCAN+U (U = 1.7 eV on Mn)", "program": "dft", "known_error": "On oxides and halides with a U in our tests, it missed measured formation enthalpies by 0.03 eV per atom and volumes by 1% on average. Its competing phases and elements may have used any of our builds. Put on one zero, their energies agreed within 0.13 meV per atom in nine of ten, but about one magnetic run in fifty ended in another state."}, "notes": ["The hull is built from a list of measured and predicted phases of these elements, in the same method. Most of those were relaxed by a learned potential and then loosely by DFT, which in a few left the potential's cell as it was.", "The energies of the metals with a U, and of O₂, F₂ and Cl₂, each have a shift that is fitted to measured formation enthalpies.", "A label such as Cu1 counts that element's sites, in the structure's order.", "r²SCAN binds monovalent Cu in oxides too weakly against divalent Cu and the metal, by about 0.1 eV for each Cu atom in our test against measurement. So it makes Cu₂O unstable against CuO and Cu, though the real one is stable.", "r²SCAN+U can choose the wrong magnetic order, or give one to a crystal that really has none."], "caution": "Some of these results are doubtful; see the notes after them.", "values": {"formation_energy_eV_per_atom": -2.215, "energy_above_hull_meV_per_atom": 61, "band_gap_eV": 1.12, "gap_is_direct": false, "least_direct_gap_eV": 1.17, "density_g_per_cm3": 3.55, "volume_Å3_per_atom": 11.89, "magnetic_order": "ferrimagnetic", "kind_of_order_is_decided_in_this_method": true, "net_moment_μB_per_formula_unit": 14.0, "dimensions_of_bonding": 3, "is_polar": true, "nearest_neighbours_Å": {"P–O": 1.49, "Mn–O": 1.84, "Cu–O": 1.92, "Mg–O": 2.02}, "neighbours": {"Cu1 and Cu2": "6 O (4 at 1.92 to 2.06 and 2 at 2.59 to 2.74 Å) [2 more O at 3.15 to 3.18 Å]", "Mg": "7 O at 2.02 to 2.40 Å", "Mn1 and Mn2": "6 O (5 at 1.85 to 2.07 and 1 at 2.53 to 2.57 Å)", "Mn3": "6 O (4 at 1.85 to 1.99, 1 at 2.24 and 1 at 2.58 Å)", "Mn4": "5 O at 1.84 to 2.04 Å", "P1, P2, P3, P4, P5 and P6": "4 O at 1.49 to 1.60 Å", "O1 and O15": "1 P at 1.54 Å, 1 Mn at 1.85 to 1.88 Å (P–O–Mn 126 to 129°) and 1 Cu at 2.59 to 2.66 Å", "O2, O7 and O22": "1 P at 1.56 Å, 1 Cu at 1.97 to 2.01 Å and 1 Mn at 1.98 to 2.04 Å", "O3, O4, O5, O12, O13, O20, O21 and O24": "1 P at 1.49 to 1.52 Å and 1 Mn at 1.84 to 2.06 Å (P–O–Mn 132 to 163°)", "O6, O11 and O14": "1 P at 1.52 to 1.53 Å, 1 Cu at 1.92 to 1.94 Å (P–O–Cu 141 to 152°) and 1 Mn at 2.53 to 2.58 Å", "O8": "1 P at 1.50 Å and 1 Mn at 2.07 Å (P–O–Mn 138°)", "O9 and O16": "1 P at 1.56 Å, 1 Mn at 1.97 to 2.01 Å and 1 Mg at 2.06 to 2.21 Å", "O10 and O23": "1 P at 1.57 to 1.58 Å, 1 Mn at 1.89 to 1.96 Å (P–O–Mn 124 to 125°), 1 Mg at 2.24 to 2.34 Å and 1 Cu at 2.69 to 2.74 Å", "O17": "1 P at 1.53 Å, 1 Mg at 2.02 Å and 1 Mn at 2.24 Å", "O18": "1 P at 1.57 Å, 1 Cu at 1.97 Å and 1 Mg at 2.13 Å", "O19": "1 P at 1.60 Å, 1 Mn at 1.99 Å, 1 Cu at 2.06 Å and 1 Mg at 2.40 Å"}, "shortest_distances_of_other_pairs_Å": {"Mg–Mn": 3.01, "Cu–Mn": 3.02, "Cu–Mg": 3.31}, "lowest_mixture_of_other_formulas": [{"formula": "MnPO4", "space_group": "P2_1/c", "share_of_atoms": 0.649, "formation_energy_eV_per_atom": -2.34, "structure_is_by_analogy": true}, {"formula": "CuMgP2O7", "space_group": "P-1", "share_of_atoms": 0.297, "formation_energy_eV_per_atom": -2.397, "structure_is_from": "the Materials Project"}, {"formula": "CuO", "space_group": "C2/c", "share_of_atoms": 0.054, "formation_energy_eV_per_atom": -0.845, "structure_is_from": "the Materials Project"}], "energy_above_that_mixture_meV_per_atom": 61}, "structure": {"cell": {"a": 8.131, "b": 8.13, "c": 8.66, "alpha": 112.26, "beta": 97.91, "gamma": 116.61}, "sites": [["Cu", "1a", 0.0017, -0.0049, 0.0039], ["Cu", "1a", 0.4923, 0.9973, 0.5113], ["Mg", "1a", 0.605, 0.8876, 0.1121], ["Mn", "1a", 0.1063, 0.6637, 0.8303], ["Mn", "1a", 0.3566, 0.2887, 0.6784], ["Mn", "1a", 0.6302, 0.694, 0.344], ["Mn", "1a", 0.8847, 0.3354, 0.1976], ["P", "1a", 0.0695, 0.787, 0.5405], ["P", "1a", 0.2213, 0.4399, 0.0264], ["P", "1a", 0.453, 0.1967, 0.2525], ["P", "1a", 0.53, 0.7657, 0.7527], ["P", "1a", 0.7565, 0.5493, 0.9849], ["P", "1a", 0.9214, 0.2021, 0.4798], ["O", "1a", 0.0746, 0.8156, 0.7275], ["O", "1a", 0.0805, 0.2958, 0.089], ["O", "1a", 0.0771, 0.5986, 0.4252], ["O", "1a", 0.0961, 0.2022, 0.5617], ["O", "1a", 0.1062, 0.5046, -0.0639], ["O", "1a", 0.2503, 0.0313, 0.1006], ["O", "1a", 0.2642, 0.9855, 0.5725], ["O", "1a", 0.2932, 0.3216, 0.9082], ["O", "1a", 0.3836, 0.7666, 0.8521], ["O", "1a", 0.3962, 0.6553, 0.196], ["O", "1a", 0.4614, 0.1674, 0.4177], ["O", "1a", 0.4927, 0.5446, 0.6686], ["O", "1a", 0.5031, 0.4192, 0.3026], ["O", "1a", 0.5261, 0.8304, 0.6092], ["O", "1a", 0.5961, 0.3434, 0.8106], ["O", "1a", 0.6054, 0.159, 0.179], ["O", "1a", 0.6856, 0.6822, 0.0952], ["O", "1a", 0.7302, 0.9284, 0.9188], ["O", "1a", 0.7144, 0.9928, 0.425], ["O", "1a", 0.8481, 0.4882, 0.1002], ["O", "1a", 0.8894, 0.7824, 0.4567], ["O", "1a", 0.9094, 0.6943, 0.9309], ["O", "1a", 0.9147, 0.1676, 0.2872], ["O", "1a", 0.9092, 0.3848, 0.5927]], "relaxed_in": "r²SCAN+U (U = 1.7 eV on Mn)", "before_relaxation": {"source": "a calculated one from the Materials Project", "space_group": "P1", "cell": {"a": 8.307, "b": 8.359, "c": 8.753, "alpha": 113.56, "beta": 96.07, "gamma": 117.64}, "sites": [["Cu", "1a", 0, 0, 0], ["Cu", "1a", 0.4925, 0.9914, 0.5109], ["Mg", "1a", 0.6271, 0.894, 0.1293], ["Mn", "1a", 0.1201, 0.6872, 0.8495], ["Mn", "1a", 0.3535, 0.2836, 0.6626], ["Mn", "1a", 0.6369, 0.6938, 0.361], ["Mn", "1a", 0.8743, 0.3325, 0.1916], ["P", "1a", 0.065, 0.79, 0.5482], ["P", "1a", 0.228, 0.4585, 0.0374], ["P", "1a", 0.4535, 0.1908, 0.2545], ["P", "1a", 0.5272, 0.7668, 0.7479], ["P", "1a", 0.7512, 0.5471, 0.9839], ["P", "1a", 0.934, 0.2024, 0.4782], ["O", "1a", 0.0553, 0.807, 0.7298], ["O", "1a", 0.0579, 0.2899, 0.0618], ["O", "1a", 0.0582, 0.5963, 0.4219], ["O", "1a", 0.0975, 0.1754, 0.5214], ["O", "1a", 0.1696, 0.5947, 0.0034], ["O", "1a", 0.2561, 0.0504, 0.0993], ["O", "1a", 0.2686, 0.9846, 0.5885], ["O", "1a", 0.2844, 0.3458, 0.8944], ["O", "1a", 0.3776, 0.7862, 0.8305], ["O", "1a", 0.3975, 0.6322, 0.2247], ["O", "1a", 0.4408, 0.1459, 0.4109], ["O", "1a", 0.4739, 0.541, 0.6564], ["O", "1a", 0.5401, 0.4238, 0.3261], ["O", "1a", 0.5557, 0.8413, 0.6105], ["O", "1a", 0.5956, 0.3565, 0.8004], ["O", "1a", 0.5968, 0.1374, 0.1788], ["O", "1a", 0.6842, 0.6774, 0.104], ["O", "1a", 0.7195, 0.9131, 0.9202], ["O", "1a", 0.7211, 0.995, 0.4173], ["O", "1a", 0.8218, 0.46, 0.0779], ["O", "1a", 0.9, 0.8044, 0.4743], ["O", "1a", 0.9185, 0.7041, 0.9487], ["O", "1a", 0.9206, 0.1818, 0.2874], ["O", "1a", 0.9439, 0.3869, 0.6192]]}}, "notes_on_the_results": {"notes": ["DFT reaches this structure both by itself and after a learned potential has taken the relaxation's first steps. No distortion of lower symmetry was looked for, except any that an order of spins or orbitals brings, so the crystal may be unstable against one.", "The crystal's relaxation moved far from the starting structure.", "Through its 6 O, Cu1 shares a face with 1 Mn, edges with 1 Mg and 1 Mn, and corners with 6 P. Through its 6 O, Cu2 shares faces with 2 Mn, an edge with 1 Mg, and corners with 6 P. Through its 7 O, Mg shares a face with 1 Mn, edges with 2 Cu, 1 Mn and 2 P, and corners with 1 Mn and 3 P. Through its 5 to 6 O, each Mn shares faces with 0 to 1 Cu and 0 to 1 Mg, edges with 0 to 1 Cu and 0 to 1 Mg, and corners with 0 to 1 Mg and 5 to 6 P. Through its 4 O, each P shares an edge with 0 to 1 Mg, and corners with 2 Cu, 0 to 1 Mg and 3 to 4 Mn.", "The formation energy is relative to fcc Cu, hcp Mg, Mn's fitted energy, black P (measured enthalpies usually start from red P or else from white P, which lies higher) and O₂'s fitted energy.", "No other structure of this formula was found to lie lower.", "Occupations of the d shells' natural orbitals, out of 1 for each spin, with U = 1.7 eV on Mn: Mn1, majority 0.99 × 3, 0.98, 0.41 and minority 0.24, 0.12, 0.09, 0.07, 0.06; Mn2, majority 0.99 × 3, 0.98, 0.41 and minority 0.23, 0.12, 0.09, 0.07, 0.06; Mn3, majority 0.99 × 3, 0.98, 0.42 and minority 0.23, 0.11, 0.10, 0.07 × 2; Mn4, majority 0.99 × 4, 0.41 and minority 0.23, 0.12, 0.09, 0.08, 0.07.", "The electrons with a U may settle in several states, and this is the lowest that a search found in this cell.", "The band gap is indirect, from the zone-boundary point k = (0.5, 0, 0) to the zone-boundary point k = (0.5, −0.5, 0.5). Both edges of the gap belong to the majority spin. The least direct gap within one spin lies at the zone-boundary point k = (0.5, −0.5, 0.5). Here k is in the reciprocal axes of the conventional cell.", "The crystal has moments on Cu, which has no U, and in our tests on such compounds the gap in r²SCAN+U was typically a third of HSE06's."]}, "run_times": {"relaxation_and_ground_state": ["The learned potential PET-OMat, first guess at the structure, which DFT may not use (37 atoms): 28 s on 4 vCPUs (AMD EPYC).", "r²SCAN+U single point, 80 runs (spin-polarised): from 18 s (37 atoms, 3×3×3 k-mesh, light settings) to 4.3 min (74 atoms, 72 k-points) on 16 vCPUs, summing to 45 min.", "r²SCAN+U search for the lowest filling of the orbitals, 2 runs (37 atoms, 8 k-points, spin-polarised, light settings): 45 s to 3.1 min each on 4 vCPUs (AMD EPYC).", "r²SCAN+U search for the lowest filling of the orbitals (37 atoms, 8 k-points, spin-polarised, light settings): 66 s on 16 vCPUs (AMD EPYC).", "r²SCAN+U relaxation, 4 runs (spin-polarised): from 61 s (37 atoms, 3×3×3 k-mesh, 5 steps) to 74 s (37 atoms, 3×3×3 k-mesh, 8 steps) on 16 vCPUs (AMD EPYC), summing to 4.6 min.", "r²SCAN+U single point with band energies, 2 runs (37 atoms, 144 k-points, spin-polarised): 3.6 min (bands at 122 k-points) and 3.9 min (bands at 45 k-points) on 16 vCPUs (AMD EPYC).", "Together these used 16 vCPU-hours."]}}